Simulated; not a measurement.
{"material": "5 layers of BN, stacked as Ab Bc Cb Bc Ca", "series": ["5 layers of BN: the stacking changes"], "method": "Plane-wave PAW DFT in VASP, with static nuclei and a dipole correction, for a free-standing stack. It's relaxed in r²SCAN+rVV10 at 550 eV and 15×15 k-points, and again in each of rev-vdW-DF2, optB86b-vdW and LDA, on that method's own lattice. The lattice is the lone layer's. HSE06-D3(BJ) gives single points on the r²SCAN+rVV10 structures, at 450 eV and 12×12 k-points. Levels are generalised Kohn–Sham ones, on the mesh and the lines of symmetry, or for HSE06 on its mesh and at the main method's edges and valleys. Spin–orbit coupling is left out unless it's named, and starts with spin were tried in r²SCAN+rVV10. Each layer's type of structure is assumed, and it may never have been made in that form. The stacking is chosen, and keeps its threefold symmetry. It needn't be the lowest. The FFT grids are set by hand, so that compared runs share them, and VASP warns wherever one is under its accurate size.", "definitions": "A stacking's letters are its planes' sites from the bottom, with capitals for the anions and a space between layers. Two layers are parallel if the sites run the same way from the first plane of each to its second. The binding energy is against the layers alone on the same lattice, per area of one interface, and a spacing is between the facing planes of atoms. The potential's step is the electrostatic potential in the vacuum above less that below, and so is positive where the dipole points up. An electron's vacuum level is that much higher below than above. The polarisation is the dipole per area, which is ε₀ times the step. The moved electrons are those that cross the middle of a gap as the layers are put together.", "known_errors": ["Against measurements, r²SCAN+rVV10's mean absolute error, as a share of their mean, is 16% for the steps of BN's and four dichalcogenides' parallel stacks of 2 to 6 layers (chiefly Wang et al., arXiv:2108.07659, and Cao et al., arXiv:2407.20303; 14 values, mostly too low; 18% in changes between like cases, with 13 of 16 the right way; mark met); 0.3% for hexagonal layers' lattice constants, against their bulk crystals' (11 values, mostly too high; 2.2% in changes between like cases, with 53 of 53 the right way; mark met); 1.6% for the distances between layers' middles, against their bulk crystals' (13 values, mostly too high; 3.4% in changes between like cases, with 67 of 67 the right way; mark met). The marks are our own, and were set beforehand.", "r²SCAN+rVV10's steps are 10% off measured ones in bilayers and 20% in thicker stacks, for BN and dichalcogenides. It puts MoS₂'s above those of WS₂, MoSe₂ and WSe₂, where the one study of all four puts it lowest.", "The LDA has no long-range dispersion. Its binding energies in an early sample of bilayers differ from r²SCAN+rVV10's by 34% (144 cases, mostly below, and 50% at worst).", "Band edges and gaps weren't checked against measurements. These methods' gaps, HSE06's included, are usually under a free layer's quasiparticle gap."], "layers": [{"layer": "BN", "structure": "a flat honeycomb", "r²SCAN+rVV10": {"own_lattice_constant_A": 2.498, "strain_percent": 0.0, "size_of_its_own_step_V": 0.0}}], "each_layer_against_the_one_below": ["parallel", "antiparallel", "antiparallel", "parallel"], "lattice_constant_A": {"r²SCAN+rVV10": 2.498, "rev-vdW-DF2": 2.509, "optB86b-vdW": 2.51, "LDA": 2.489}, "binding_energy_meV_per_A2": {"r²SCAN+rVV10": 21.44, "LDA": 10.17}, "spacings_from_the_bottom_A": {"r²SCAN+rVV10": [3.278, 3.272, 3.269, 3.275], "rev-vdW-DF2": [3.273, 3.275, 3.271, 3.269], "optB86b-vdW": [3.26, 3.263, 3.259, 3.255], "LDA": [3.229, 3.254, 3.248, 3.224]}, "potential's_step_mV": {"r²SCAN+rVV10": 240.7, "rev-vdW-DF2": 276.4, "optB86b-vdW": 286.5, "LDA": 301.1, "HSE06-D3(BJ)": 228.4}, "methods_agree_on_its_sign": "yes", "polarisation_pC_per_m": {"r²SCAN+rVV10": 2.131, "rev-vdW-DF2": 2.447, "optB86b-vdW": 2.537, "LDA": 2.666, "HSE06-D3(BJ)": 2.022}, "rise_of_the_mean_potential_at_the_atoms_from_each_layer_to_the_next_mV": {"r²SCAN+rVV10": [142.4, 5.6, -0.9, 90.9], "rev-vdW-DF2": [161.0, 6.0, 0.8, 104.8], "rev-vdW-DF2 with spin–orbit coupling": [161.0, 5.9, 0.8, 104.8], "optB86b-vdW": [161.1, 5.9, 1.2, 114.4], "LDA": [161.2, 4.4, 2.8, 128.8], "HSE06": [132.4, 4.1, 0.3, 89.4]}, "electrons_moved_up_across_each_gap_1e12_per_cm2": {"r²SCAN+rVV10": [-3.29, -0.01, 0.03, -2.96]}, "gap_eV": {"r²SCAN+rVV10": 4.734, "rev-vdW-DF2": 4.089, "rev-vdW-DF2 with spin–orbit coupling": 4.089, "optB86b-vdW": 4.101, "LDA": 3.954, "HSE06": 5.47}, "valence_and_conduction_edges_against_the_vacuum_above_eV": {"r²SCAN+rVV10": [-5.853, -1.119], "rev-vdW-DF2": [-5.762, -1.673], "rev-vdW-DF2 with spin–orbit coupling": [-5.762, -1.673], "optB86b-vdW": [-5.721, -1.62], "LDA": [-5.835, -1.881], "HSE06": [-6.395, -0.925]}, "their_places": {"r²SCAN+rVV10": ["K, with 100%, 0%, 0%, 0% and 0% on the layers from the bottom", "M, with 7%, 26%, 40%, 22% and 6% on the layers from the bottom"], "rev-vdW-DF2 with spin–orbit coupling": ["K, with 100%, 0%, 0%, 0% and 0% on the layers from the bottom", "M, with 6%, 24%, 41%, 23% and 6% on the layers from the bottom"], "HSE06": ["K, with 100%, 0%, 0%, 0% and 0% on the layers from the bottom", "M, with 7%, 25%, 40%, 22% and 6% on the layers from the bottom"]}, "r²SCAN+rVV10_structure": {"cell_A": [[2.1632, -1.2489, 0.0], [2.1632, 1.2489, 0.0], [0.0, 0.0, 27.0]], "fractional_positions": {"N": "0.0000 0.0000 0.2574; 0.3333 0.3333 0.3789; 0.6667 0.6667 0.5001; 0.3333 0.3333 0.6212; 0.6667 0.6667 0.7425", "B": "0.3333 0.3333 0.2575; 0.6667 0.6667 0.3789; 0.3333 0.3333 0.5001; 0.6667 0.6667 0.6211; 0.0000 0.0000 0.7424"}}, "run_times": ["r²SCAN+rVV10 relaxation in VASP, 3 runs (2 atoms): 38 to 86 s each on 8 vCPUs (AMD EPYC).", "r²SCAN+rVV10 relaxation in VASP (10 atoms): 637 s on 16 vCPUs (Intel Xeon).", "r²SCAN+rVV10 single point and bands in VASP (10 atoms): 283 s on 32 vCPUs (Intel Xeon).", "rev-vdW-DF2 relaxation in VASP, 3 runs (2 to 10 atoms): 40 to 829 s each on 8 vCPUs (AMD EPYC, Intel Xeon).", "rev-vdW-DF2 single point and bands in VASP (10 atoms): 134 s on 16 vCPUs (AMD EPYC).", "rev-vdW-DF2 single point and bands with spin–orbit coupling in VASP (10 atoms): 367 s on 32 vCPUs (Intel Xeon).", "optB86b-vdW relaxation in VASP, 3 runs (2 to 10 atoms): 53 to 478 s each on 8 vCPUs (AMD EPYC).", "optB86b-vdW single point and bands in VASP (10 atoms): 120 s on 16 vCPUs (AMD EPYC).", "LDA relaxation in VASP, 3 runs (2 to 10 atoms): 17 to 349 s each on 8 vCPUs (AMD EPYC).", "LDA single point and bands in VASP (10 atoms): 52 s on 16 vCPUs (AMD EPYC).", "r²SCAN+rVV10 single points with spin in VASP (10 atoms): 857 s on 16 vCPUs (AMD EPYC).", "r²SCAN+rVV10 single points of the layers, together and alone, in VASP (10 atoms): 344 s on 16 vCPUs (Intel Xeon).", "HSE06-D3(BJ) single point in VASP (10 atoms): 934 s on 32 vCPUs (AMD EPYC)."]}